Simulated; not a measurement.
{"material": "Au(111) on B-ended Mo₂B(001) (CuAl₂ structure)", "family": "metal films on borides", "design": {"metal": "Au(111)", "substrate": "Mo2B(001):B"}, "interface": "Au(111) on B-ended Mo₂B(001) (CuAl₂ structure)", "metal_structure": "fcc", "model": "A clean film on a clean face, at 0 K. It is strained to a common cell with at least six of its atoms to a layer, and never to a smaller one or a multiple of that, even where the two lattices match, so it usually meets the face at many different sites. The work of adhesion is the work to part them, or twice the metal's surface energy if that is less. The contact angle follows from it by the Young–Dupré equation.", "method": "r²SCAN+rVV10 with PAW at 450 eV, in the DFT code. The learned potential PET-MAD searched for the face's reconstruction and the film's placing, and DFT relaxed the lowest that it found, with the ceramic's lower half held and the film's outer layers rigid. There is no dipole correction. Each material's crystal and surface energy, and an insulator's band edges, were calculated once beforehand, and aren't among this design's timed runs.", "check_against_measurements": {"summary": "The work of adhesion was compared with published wetting, mostly read at second hand (Samsonov 1973, Passerone 2006 and 2007, and others). Nearly all is of liquid drops, whose works were divided by 0.78, the median ratio of the liquids' measured tensions to the calculated surface energies. On 18 pairs, changes were 1.21 J/m² off, against 1.36 for predicting none. All 18 were calculated to wet fully, though 13 were measured at over 90°, perhaps on oxidised faces. Each value is then twice the metal's surface energy, whatever the substrate. With one disputed pair, Cu on TiB₂, the method is no better than predicting no change. The height is unchecked. Those pairs are all on TiB₂, ZrB₂ and HfB₂, so the other borides are unchecked, as are films of Sb, Bi and compounds.", "properties": {"work of adhesion": {"bar": "missed, with an error in a change of 1.21 J/m² where at most 0.45 was allowed, and 55% of signs right where 80% were needed", "least_change_taken_as_resolved": "1.3 J/m²"}}}, "warnings": ["This face's ending names its highest atoms, or an ionic crystal's highest cation, which needn't make up its whole outer plane."], "work_of_adhesion_J_per_m2": 2.45, "work_to_part_J_per_m2": 2.73, "work_to_part_before_sides_relax_J_per_m2": 2.86, "work_to_part_by_PET_MAD_J_per_m2": 2.08, "given_back_as_sides_relax_J_per_m2": {"film": 0.07, "ceramic": 0.06}, "contact_angle_degrees": 0, "metal_surface_energy_J_per_m2": 1.22, "ceramic_surface_energy_mean_of_both_faces_J_per_m2": 3.36, "first_layer_above_highest_ceramic_atom_angstrom": 1.74, "first_layer_to_nearest_ceramic_atom": {"Au–Mo": {"least_angstrom": 2.84, "mean_angstrom": 2.91, "film_atoms": 17, "film_atoms_near_the_least": 16, "near_means_within_angstrom": 0.35}, "Au–B": {"least_angstrom": 2.11, "mean_angstrom": 2.38, "film_atoms": 17, "film_atoms_near_the_least": 13, "near_means_within_angstrom": 0.35}}, "in_the_top_angstrom_of_a_cell_of_the_bare_face": "2 B and 4 Mo", "area_angstrom2": 122.3, "film_principal_strains": [0.0251, -0.0357], "angle_as_laid_between_film_shortest_in_plane_bond_and_face_shortest_repeat_degrees": 6.3, "k_mesh": [3, 2, 1], "crystals": ["Mo₂B is indexed in I4/mcm, with a = 5.530 Å, c = 4.740 Å, as DFT relaxed it. It started from the Crystallography Open Database's entry 1511240, which PET-MAD relaxed first."], "structure_relaxed_by_PET_MAD": {"cell_angstrom": [[5.53, 5.53, 0.0], [-11.06, 11.06, 0.0], [0.0, 0.0, 27.879]], "elements": ["Mo", "Mo", "Mo", "Mo", "Mo", "Mo", "Mo", "Mo", "Mo", "Mo", "Mo", "Mo", "Mo", "Mo", "Mo", "Mo", "B", "B", "B", "B", "B", "B", "B", "B", "Mo", "Mo", "Mo", "Mo", "Mo", "Mo", "Mo", "Mo", "Mo", "Mo", "Mo", "Mo", "Mo", "Mo", "Mo", "Mo", "B", "B", "B", "B", "B", "B", "B", "B", "Mo", "Mo", "Mo", "Mo", "Mo", "Mo", "Mo", "Mo", "Mo", "Mo", "Mo", "Mo", "Mo", "Mo", "Mo", "Mo", "B", "B", "B", "B", "B", "B", "B", "B", "Mo", "Mo", "Mo", "Mo", "Mo", "Mo", "Mo", "Mo", "Mo", "Mo", "Mo", "Mo", "Mo", "Mo", "Mo", "Mo", "B", "B", "B", "B", "B", "B", "B", "B", "Au", "Au", "Au", "Au", "Au", "Au", "Au", "Au", "Au", "Au", "Au", "Au", "Au", "Au", "Au", "Au", "Au", "Au", "Au", "Au", "Au", "Au", "Au", "Au", "Au", "Au", "Au", "Au", "Au", "Au", "Au", "Au", "Au", "Au", "Au", "Au", "Au", "Au", "Au", "Au", "Au", "Au", "Au", "Au", "Au", "Au", "Au", "Au", "Au", "Au", "Au", "Au", "Au", "Au", "Au", "Au", "Au", "Au", "Au", "Au", "Au", "Au", "Au", "Au", "Au", "Au", "Au", "Au"], "positions_angstrom": [[-1.894, 6.528, 5.507], [-1.894, 12.058, 5.507], [-7.424, 12.058, 5.507], [3.636, 6.528, 5.507], [-4.538, 7.428, 5.504], [-4.538, 12.958, 5.504], [0.992, 1.898, 5.504], [0.992, 7.428, 5.504], [-3.636, 10.07, 5.502], [-9.166, 10.07, 5.502], [1.894, 4.54, 5.502], [-3.636, 4.54, 5.502], [-0.991, 9.163, 5.5], [-6.521, 9.163, 5.5], [-6.521, 14.693, 5.5], [-0.991, 3.633, 5.5], [-2.765, 8.298, 6.698], [-8.295, 8.298, 6.698], [2.765, 2.768, 6.698], [-2.765, 2.768, 6.698], [-0.0, 11.059, 6.406], [-5.53, 11.059, 6.406], [-5.53, 16.589, 6.406], [-0.0, 5.529, 6.406], [-4.594, 9.263, 7.783], [-4.594, 14.793, 7.783], [0.936, 3.733, 7.783], [0.936, 9.263, 7.783], [-1.798, 10.124, 7.783], [-7.328, 10.124, 7.783], [3.732, 4.594, 7.783], [-1.798, 4.594, 7.783], [-0.935, 7.329, 7.784], [-6.465, 7.329, 7.784], [-6.465, 12.859, 7.784], [-0.935, 1.799, 7.784], [-3.731, 6.465, 7.784], [-3.731, 11.995, 7.784], [-9.262, 11.995, 7.784], [1.799, 6.465, 7.784], [-2.765, 8.295, 8.983], [-8.295, 8.295, 8.983], [2.765, 2.765, 8.983], [-2.765, 2.765, 8.983], [-5.53, 5.53, 8.982], [-5.53, 11.06, 8.982], [0.0, 0.0, 8.982], [-0.0, 5.53, 8.982], [-1.824, 6.47, 10.194], [-1.827, 11.992, 10.198], [-7.367, 11.997, 10.195], [3.707, 6.483, 10.192], [-4.586, 7.352, 10.207], [-4.595, 12.881, 10.198], [0.95, 1.843, 10.188], [0.947, 7.373, 10.19], [-3.708, 10.117, 10.198], [-9.237, 10.104, 10.194], [1.838, 4.592, 10.199], [-3.706, 4.595, 10.202], [-0.946, 9.237, 10.202], [-6.477, 9.216, 10.184], [-6.478, 14.748, 10.189], [-0.934, 3.708, 10.193], [-5.531, 5.525, 11.431], [-5.543, 11.034, 11.4], [0.002, -0.003, 11.368], [0.018, 5.549, 11.399], [-2.766, 8.291, 11.419], [-8.31, 8.261, 11.417], [2.768, 2.766, 11.433], [-2.748, 2.793, 11.415], [-4.618, 9.184, 12.518], [-4.622, 14.733, 12.517], [0.945, 3.736, 12.548], [0.932, 9.221, 12.547], [-1.855, 10.14, 12.55], [-7.406, 10.113, 12.5], [3.723, 4.596, 12.536], [-1.802, 4.628, 12.536], [-0.914, 7.398, 12.513], [-6.464, 7.359, 12.545], [-6.472, 12.85, 12.544], [-0.902, 1.858, 12.514], [-3.677, 6.44, 12.552], [-3.729, 11.959, 12.543], [-9.239, 11.988, 12.52], [1.884, 6.47, 12.503], [-2.763, 8.288, 13.334], [-8.316, 8.272, 13.332], [2.767, 2.76, 13.36], [-2.737, 2.784, 13.328], [-5.534, 5.525, 13.356], [-5.565, 10.993, 13.3], [0.006, 0.003, 13.204], [0.032, 5.594, 13.306], [-3.694, 14.48, 15.242], [0.5, 17.464, 15.197], [-0.773, 14.733, 14.962], [-5.538, 16.542, 15.325], [-1.238, 19.648, 15.069], [-2.366, 17.014, 15.036], [-7.418, 18.581, 15.218], [-8.746, 16.074, 15.005], [-4.336, 18.975, 15.035], [-8.875, 21.044, 14.997], [-10.299, 18.396, 14.96], [-6.051, 21.169, 15.17], [-10.408, 23.452, 15.117], [-11.694, 20.756, 15.108], [-7.596, 23.597, 15.094], [-13.234, 23.154, 14.999], [-8.991, 26.132, 15.103], [-2.374, 15.302, 17.572], [-3.707, 12.68, 17.586], [0.501, 15.6, 17.52], [-4.072, 17.525, 17.569], [-5.392, 14.915, 17.609], [-1.147, 17.89, 17.548], [-5.814, 19.71, 17.556], [-7.13, 17.134, 17.615], [-2.859, 20.104, 17.514], [-7.448, 22.008, 17.531], [-8.787, 19.406, 17.556], [-4.534, 22.326, 17.512], [-9.003, 24.344, 17.55], [-10.314, 21.722, 17.533], [-11.647, 19.091, 17.493], [-11.88, 24.055, 17.509], [-13.19, 21.44, 17.531], [-1.082, 16.182, 20.012], [-2.384, 13.58, 20.012], [-3.685, 10.978, 20.012], [-2.709, 18.46, 20.012], [-4.01, 15.857, 20.012], [-5.311, 13.255, 20.012], [-4.336, 20.737, 20.012], [-5.637, 18.134, 20.012], [-6.938, 15.532, 20.012], [-5.962, 23.014, 20.012], [-7.263, 20.411, 20.012], [-8.564, 17.809, 20.012], [-7.588, 25.291, 20.012], [-8.89, 22.688, 20.012], [-10.191, 20.086, 20.012], [-10.516, 24.966, 20.012], [-11.817, 22.363, 20.012], [-3.902, 14.231, 22.379], [0.327, 17.158, 22.379], [-0.974, 14.556, 22.379], [-5.528, 16.508, 22.379], [-1.299, 19.435, 22.379], [-2.6, 16.833, 22.379], [-7.155, 18.785, 22.379], [-8.456, 16.182, 22.379], [-4.227, 19.11, 22.379], [-8.781, 21.062, 22.379], [-10.082, 18.46, 22.379], [-5.854, 21.387, 22.379], [-10.408, 23.339, 22.379], [-11.709, 20.737, 22.379], [-7.48, 23.664, 22.379], [-13.335, 23.014, 22.379], [-9.106, 25.941, 22.379]]}, "structure_relaxed_by_DFT": {"cell_angstrom": [[5.53, 5.53, 0.0], [-11.06, 11.06, 0.0], [0.0, 0.0, 27.879]], "elements": ["Mo", "Mo", "Mo", "Mo", "Mo", "Mo", "Mo", "Mo", "Mo", "Mo", "Mo", "Mo", "Mo", "Mo", "Mo", "Mo", "B", "B", "B", "B", "B", "B", "B", "B", "Mo", "Mo", "Mo", "Mo", "Mo", "Mo", "Mo", "Mo", "Mo", "Mo", "Mo", "Mo", "Mo", "Mo", "Mo", "Mo", "B", "B", "B", "B", "B", "B", "B", "B", "Mo", "Mo", "Mo", "Mo", "Mo", "Mo", "Mo", "Mo", "Mo", "Mo", "Mo", "Mo", "Mo", "Mo", "Mo", "Mo", "B", "B", "B", "B", "B", "B", "B", "B", "Mo", "Mo", "Mo", "Mo", "Mo", "Mo", "Mo", "Mo", "Mo", "Mo", "Mo", "Mo", "Mo", "Mo", "Mo", "Mo", "B", "B", "B", "B", "B", "B", "B", "B", "Au", "Au", "Au", "Au", "Au", "Au", "Au", "Au", "Au", "Au", "Au", "Au", "Au", "Au", "Au", "Au", "Au", "Au", "Au", "Au", "Au", "Au", "Au", "Au", "Au", "Au", "Au", "Au", "Au", "Au", "Au", "Au", "Au", "Au", "Au", "Au", "Au", "Au", "Au", "Au", "Au", "Au", "Au", "Au", "Au", "Au", "Au", "Au", "Au", "Au", "Au", "Au", "Au", "Au", "Au", "Au", "Au", "Au", "Au", "Au", "Au", "Au", "Au", "Au", "Au", "Au", "Au", "Au"], "positions_angstrom": [[-1.894, 6.528, 5.507], [-1.894, 12.058, 5.507], [-7.424, 12.058, 5.507], [3.636, 6.528, 5.507], [-4.538, 7.428, 5.504], [-4.538, 12.958, 5.504], [0.992, 1.898, 5.504], [0.992, 7.428, 5.504], [-3.636, 10.07, 5.502], [-9.166, 10.07, 5.502], [1.894, 4.54, 5.502], [-3.636, 4.54, 5.502], [-0.991, 9.163, 5.5], [-6.521, 9.163, 5.5], [-6.521, 14.693, 5.5], [-0.991, 3.633, 5.5], [-2.765, 8.298, 6.698], [-8.295, 8.298, 6.698], [2.765, 2.768, 6.698], [-2.765, 2.768, 6.698], [-0.0, 11.059, 6.406], [-5.53, 11.059, 6.406], [-5.53, 16.589, 6.406], [-0.0, 5.529, 6.406], [-4.594, 9.263, 7.783], [-4.594, 14.793, 7.783], [0.936, 3.733, 7.783], [0.936, 9.263, 7.783], [-1.798, 10.124, 7.783], [-7.328, 10.124, 7.783], [3.732, 4.594, 7.783], [-1.798, 4.594, 7.783], [-0.935, 7.329, 7.784], [-6.465, 7.329, 7.784], [-6.465, 12.859, 7.784], [-0.935, 1.799, 7.784], [-3.731, 6.465, 7.784], [-3.731, 11.995, 7.784], [-9.262, 11.995, 7.784], [1.799, 6.465, 7.784], [-2.765, 8.295, 8.983], [-8.295, 8.295, 8.983], [2.765, 2.765, 8.983], [-2.765, 2.765, 8.983], [-5.53, 5.53, 8.982], [-5.53, 11.06, 8.982], [0.0, 0.0, 8.982], [0.0, 5.53, 8.982], [-1.814, 6.475, 10.171], [-1.817, 11.999, 10.175], [-7.355, 12.003, 10.175], [3.716, 6.486, 10.168], [-4.578, 7.351, 10.179], [-4.587, 12.876, 10.177], [0.959, 1.829, 10.162], [0.956, 7.365, 10.16], [-3.717, 10.116, 10.173], [-9.242, 10.103, 10.168], [1.828, 4.585, 10.174], [-3.714, 4.592, 10.174], [-0.951, 9.241, 10.178], [-6.485, 9.226, 10.162], [-6.485, 14.76, 10.161], [-0.94, 3.712, 10.174], [-5.53, 5.529, 11.391], [-5.547, 11.037, 11.366], [0.005, -0.001, 11.32], [0.019, 5.55, 11.361], [-2.764, 8.296, 11.383], [-8.307, 8.266, 11.383], [2.767, 2.762, 11.404], [-2.752, 2.795, 11.38], [-4.618, 9.186, 12.505], [-4.624, 14.723, 12.503], [0.932, 3.725, 12.529], [0.922, 9.224, 12.526], [-1.866, 10.147, 12.522], [-7.422, 10.123, 12.494], [3.708, 4.602, 12.51], [-1.813, 4.628, 12.516], [-0.907, 7.408, 12.495], [-6.446, 7.37, 12.524], [-6.457, 12.86, 12.531], [-0.902, 1.864, 12.494], [-3.663, 6.445, 12.517], [-3.716, 11.964, 12.522], [-9.234, 11.986, 12.521], [1.894, 6.466, 12.485], [-2.76, 8.293, 13.319], [-8.302, 8.264, 13.311], [2.773, 2.765, 13.346], [-2.75, 2.793, 13.302], [-5.53, 5.532, 13.33], [-5.568, 10.988, 13.289], [-0.001, -0.0, 13.156], [0.04, 5.602, 13.272], [-3.65, 14.568, 15.196], [0.534, 17.523, 15.153], [-0.714, 14.781, 14.981], [-5.483, 16.622, 15.266], [-1.179, 19.718, 15.03], [-2.312, 17.064, 15.049], [-7.384, 18.607, 15.183], [-8.694, 16.133, 15.041], [-4.256, 19.038, 15.057], [-8.859, 21.015, 15.022], [-10.332, 18.381, 14.966], [-6.034, 21.17, 15.127], [-10.413, 23.451, 15.088], [-11.675, 20.775, 15.085], [-7.612, 23.581, 15.075], [-13.238, 23.197, 15.012], [-8.951, 26.152, 15.089], [-2.332, 15.322, 17.516], [-3.667, 12.705, 17.521], [0.54, 15.628, 17.469], [-4.02, 17.532, 17.521], [-5.353, 14.936, 17.528], [-1.096, 17.918, 17.493], [-5.756, 19.724, 17.501], [-7.084, 17.158, 17.56], [-2.81, 20.124, 17.464], [-7.407, 22.016, 17.486], [-8.754, 19.424, 17.509], [-4.5, 22.358, 17.477], [-8.979, 24.358, 17.494], [-10.282, 21.748, 17.486], [-11.629, 19.115, 17.445], [-11.854, 24.08, 17.457], [-13.158, 21.459, 17.482], [-1.076, 16.193, 19.884], [-2.377, 13.591, 19.884], [-3.678, 10.988, 19.884], [-2.703, 18.47, 19.884], [-4.004, 15.868, 19.884], [-5.305, 13.265, 19.884], [-4.329, 20.747, 19.884], [-5.63, 18.145, 19.884], [-6.932, 15.542, 19.884], [-5.956, 23.024, 19.884], [-7.257, 20.422, 19.884], [-8.558, 17.82, 19.884], [-7.582, 25.301, 19.884], [-8.883, 22.699, 19.884], [-10.184, 20.097, 19.884], [-10.51, 24.976, 19.884], [-11.811, 22.374, 19.884], [-3.895, 14.241, 22.251], [0.334, 17.169, 22.251], [-0.968, 14.566, 22.251], [-5.522, 16.518, 22.251], [-1.293, 19.446, 22.251], [-2.594, 16.844, 22.251], [-7.148, 18.795, 22.251], [-8.45, 16.193, 22.251], [-4.221, 19.121, 22.251], [-8.775, 21.072, 22.251], [-10.076, 18.47, 22.251], [-5.847, 21.398, 22.251], [-10.401, 23.35, 22.251], [-11.702, 20.747, 22.251], [-7.474, 23.675, 22.251], [-13.329, 23.024, 22.251], [-9.1, 25.952, 22.251]]}, "work_of_adhesion_is_capped": "The calculated work to part is larger than the metal's own work of cohesion, so the work of adhesion is the latter. The work to part is the interface's, and a margin of under about 0.1 J/m² doesn't settle which would break first.", "run_times": ["search of a film's placings with PET-MAD (164 atoms): 125 s on 16 vCPUs (AMD EPYC).", "r²SCAN+rVV10 relaxation of a slab, 5 runs (68 to 164 atoms): 70 to 821 s each on 16 vCPUs (AMD EPYC, Intel Xeon)."]}